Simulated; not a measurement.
{"material": "amorphous Co₆₇Ta₁₈Si₁₅", "nominal_atomic_percent": {"Co": 67.0, "Si": 15.0, "Ta": 18.0}, "how_its_cells_were_made": "The learned potential PET-OMat-S 1.0 cooled 4 melts of about 100 atoms (starting temperature 2300 to 2400 K) at 25 to 27 K/ps, with its pressure corrected to DFT's, to 45% of their starting temperature, and then to 300 K in a few ps. VASP, in r²SCAN at one k-point, with collinear spin from a ferromagnetic start, then relaxed each glass's atoms and volume at 0 K. So fast a quench leaves more disorder than a real glass has, and the composition may really crystallise or unmix.", "cell": "Number 2 of 4. One cell's values scatter about the glass's.", "atoms_in_the_cell": {"Co": 68, "Si": 15, "Ta": 18}, "structure": {"method": "A learned potential's quench, relaxed in r²SCAN by VASP.", "cubic_cell_side_angstrom": 10.676, "positions_angstrom": {"Co": [[8.5, 3.73, 4.15], [7.22, 4.26, 10.01], [4.87, 7.73, 10.27], [5.04, 3.23, 9.89], [5.21, 10.07, 0.74], [4.96, 6.02, 2.11], [8.83, 0.02, 4.69], [0.2, 5.22, 4.14], [2.02, 0.92, 4.08], [3.99, 8.13, 2.13], [6.57, 5.41, 3.99], [0.96, 7.43, 4.89], [5.13, 9.19, 5.9], [6.6, 0.39, 4.67], [1.61, 5.21, 9.94], [9.21, 1.07, 0.65], [2.79, 8.86, 0.34], [1.75, 5.91, 7.4], [8.04, 1.79, 2.96], [0.88, 7.33, 0.51], [8.65, 7.67, 1.5], [6.12, 8.37, 8.34], [3.92, 2.3, 3.02], [3.09, 0.38, 10.17], [1.81, 3.26, 7.54], [4.17, 4.6, 4.01], [10.24, 6.47, 6.57], [8.61, 3.08, 7.84], [10.66, 4.46, 8.55], [5.94, 2.86, 4.75], [2.99, 0.03, 6.33], [9.58, 10.35, 9.26], [9.73, 0.76, 6.89], [9.25, 3.09, 10.1], [9.11, 5.24, 2.55], [1.44, 8.82, 2.67], [5.07, 7.3, 4.12], [7.32, 6.96, 10.09], [5.33, 0.94, 6.6], [2.3, 4.81, 5.57], [7.19, 5.72, 1.47], [6.84, 1.57, 0.54], [7.23, 8.65, 4.4], [7.98, 2.05, 5.74], [0.05, 2.04, 8.66], [3.61, 2.75, 5.78], [5.94, 5.72, 8.41], [5.03, 4.96, 6.14], [3.09, 6.45, 0.64], [0.96, 5.07, 1.76], [10.2, 1.98, 4.54], [10.23, 3.05, 2.2], [10.28, 9.47, 0.99], [3.08, 8.99, 4.5], [1.96, 8.37, 7.07], [9.14, 8.69, 5.86], [9.77, 8.88, 3.47], [2.45, 2.64, 9.77], [5.34, 9.53, 3.31], [8.52, 8.04, 8.06], [7.55, 4.64, 6.1], [3.43, 6.9, 5.62], [1.46, 0.31, 8.03], [1.17, 9.18, 9.51], [0.19, 6.93, 8.79], [1.91, 1.9, 1.52], [4.17, 7.1, 7.68], [5.68, 0.69, 9.17]], "Si": [[1.25, 1.71, 6.08], [3.72, 1.71, 8.11], [8.19, 3.43, 1.34], [7.97, 1.32, 9.09], [5.32, 5.43, 10.63], [6.3, 8.01, 1.57], [5.78, 0.99, 2.56], [4.41, 1.71, 0.66], [9.5, 8.07, 10.07], [10.49, 9.05, 7.62], [0.66, 3.32, 0.17], [2.51, 7.27, 9.24], [10.62, 7.01, 2.55], [0.81, 0.58, 10.54], [4.27, 0.6, 4.58]], "Ta": [[3.65, 4.61, 8.43], [10.26, 3.89, 6.16], [7.36, 9.57, 10.15], [3.15, 10.55, 2.16], [8.46, 5.56, 8.2], [7.86, 10.07, 2.31], [2.52, 6.36, 3.21], [0.01, 0.54, 2.63], [7.37, 10.17, 7.03], [1.72, 3.33, 3.66], [5.83, 3.61, 2.17], [8.83, 6.64, 4.51], [3.93, 9.58, 8.42], [6.17, 3.05, 7.6], [9.65, 5.5, 0.16], [6.6, 7.07, 6.33], [0.67, 9.9, 5.28], [3.19, 4.1, 1.07]]}}, "density": {"method": "The volume that VASP's r²SCAN gave after the learned potential's quench.", "known_error": "Against 31 measured amorphous metals it was 3% high on average, and its root-mean-square error in a change was 9%.", "g_per_cm3": 10.5}}